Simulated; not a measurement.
{"formula": "InAs", "space_group": "P6_3mc", "property": "electric field gradients and quadrupole couplings", "method": {"name": "r²SCAN+rVV10", "program": "dft", "known_error": "In our tests on 74 crystals, 83 quadrupole couplings of various elements lay typically 10% from the measured ones, and within 25% four times in five, though small ones can be far off."}, "notes": ["The gradients are for atoms at rest. Vzz is the tensor's principal value of largest size. A coupling is the size of eQVzz/h, for the isotope's tabulated quadrupole moment Q (Stone, IAEA, INDC(NDS)-0833, 2021).", "Spin–orbit coupling is left out, which can move the gradients at and beside In. In our tests it moved some heavy elements' by next to nothing, and Bi's in Bi₂Se₃ by over half."], "caution": "The crystal's structure or ground state is in some doubt; see the notes after the results.", "structure": {"cell": {"a": 4.291, "c": 7.054}, "sites": [["In", "2b", "1/3", "2/3", 0], ["As", "2b", "1/3", "2/3", 0.3742]], "relaxed_in": "r²SCAN+rVV10", "starting_structure": "a calculated one from the Open Quantum Materials Database"}, "values": {"sites": {"In": {"Vzz_1e21_V_per_m2": 0.38, "asymmetry": 0.0, "isotope": "115In", "quadrupole_coupling_size_MHz": 7.14, "highest_NQR_line_MHz": 1.19}, "As": {"Vzz_1e21_V_per_m2": 0.74, "asymmetry": 0.0, "Vzz_axis": "along c (towards a neighbouring In)", "isotope": "75As", "quadrupole_coupling_size_MHz": 5.6, "highest_NQR_line_MHz": 2.8}}}, "ground_state": {"method": "r²SCAN+rVV10", "program": "dft", "energy_above_hull_meV_per_atom": 7, "magnetic_order": "none"}, "notes_on_the_results": {"notes": ["By Löwdin's projections, As's p orbital along the axis of Vzz holds 1.25 electrons, and the two across it 1.26 each on average. These counts move charge from anions to cations, so they compare only between sites with like neighbours, and to about 0.03 electron. So small an imbalance says little about the gradient.", "The remaining notes are on the crystal's structure and ground state.", "The crystal lies 7 meV per atom above another structure of this formula, a measured one (COD 1537448) in space group F-43m.", "In r²SCAN+rVV10, a gap as narrow as this crystal's is often half the real one, or less."]}, "run_times": {"this_property": ["r²SCAN+rVV10 single point with electric field gradients (4 atoms, 486 k-points): 9 s on 4 vCPUs (Intel Xeon).", "r²SCAN+rVV10 single point (4 atoms, 486 k-points): 8 s on 4 vCPUs (AMD EPYC).", "Together these used 68 vCPU-seconds."]}}